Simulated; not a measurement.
{"material": "PbZrO₃/LaAl₀.₅Y₀.₅O₃ on PbZrO₃(001)", "family": "junctions of perovskite oxides", "design": {"substrate": "PbZrO3", "face": "001", "first": "PbZrO3", "second": "LaAl0.5Y0.5O3"}, "junction": "PbZrO₃/LaAl₀.₅Y₀.₅O₃ on PbZrO₃(001)", "structure": "perovskite", "substrate": "PbZrO₃", "face": "(001)", "method": {"program": "dft", "version": "0.2.0 for most permittivities and relaxations of superlattices", "settings": "PAW at 520 eV. Each layer is relaxed in r²SCAN as a strained bulk crystal. Its band edges are those of a dielectric-dependent hybrid, which is PBE0 with its share of exact exchange set once to the inverse of the layer's electronic permittivity in r²SCAN. r²SCAN adds the shifts from a finer k-mesh and from spin–orbit coupling. The potentials at the atoms of an r²SCAN superlattice line up the two layers, whose middles are held while the interfaces relax, and the barriers are the mean of its two interfaces'."}, "check_against_measurements": {"summary": "The barrier for holes was compared with five measured junctions (Schafranek et al., 2011; Treske et al., 2015; Baniecki et al., 2017; Kim et al., 2019; Hoffmann et al., 2026), which are too few for a verdict. Two of the five are photoemission values that their authors think 0.3 and 0.4 eV too small, and two more junctions were left out since laboratories disagree. Its mean error was 0.58 eV in a value, more than the measured values' mean size of 0.34 eV, and 0.43 eV in a change between two junctions, which beats predicting no change (0.73 eV) only through one of the five. Two barriers calculated as 1.1 eV were measured as 0.16 and 0.30 eV, and one calculated as −0.54 eV as 0.15 eV. HSE06, which hadn't been chosen beforehand, did better on the same five, with 0.37 eV in a value and 0.16 eV in a change. The barrier for electrons did worse than predicting no change, with a mean error of 1.2 eV on six junctions, whose values were derived from valence offsets and gaps, or from tunnelling fits that their authors call underestimates (Kim et al., 2017 and 2019; Cho et al., 2021). Alloys and the gaps are unchecked.", "properties": {"barrier for holes": {"bar": "missed, with too few cases, an error in a change of 0.43 eV, against a bar of 0.35 and 0.73 for predicting no change, and an error in a value of 0.58 eV, against a bar of 0.17", "least_change_taken_as_resolved": "0.75 eV"}}, "failed": {"barrier for electrons": "an error in a change of 0.83 eV, against a bar of 0.13 and 0.27 for predicting no change"}}, "warnings": "An alloy is one small ordered cell, the interfaces are undoped, and the atoms don't vibrate. Whether a layer could be grown, or would relax its strain, separate or take another structure, is untested. Each bulk layer keeps a centre of inversion, so a ferroelectric is calculated unpolarised. The superlattice's free planes can polarise. In five junctions with a titanate, barring their moves in the plane changed the r²SCAN line-up by up to 0.05 eV. Relaxed in the DFT code's r²SCAN, eleven alloys' lattice constants lay from 0.1% below to 0.8% above the interpolated ones, so an alloy's strains can be out by that much. Two B cations in equal amounts are in rock-salt order, whose gap may be far from a random alloy's. The layers share an AO plane at one interface and a BO₂ plane at the other, and the barriers are the mean of the two. Those planes leave no charge even where the cations' valences differ, so any electron gas is left out.", "definitions": "The barrier for electrons is the second layer's conduction edge less the first's, and that for holes is the first's valence edge less the second's. Of the four methods, the last is the result, and the only one that the check against measurements speaks of. The substrate only sets the lattice in the plane. Strain is positive under tension, against a lattice that in an alloy is interpolated linearly between calculated ones.", "barriers_from_the_first_layer_into_the_second_eV": {"r²SCAN": {"electrons": 1.322, "holes": 0.28}, "HSE06": {"electrons": 1.641, "holes": 0.578}, "dielectric-dependent hybrid": {"electrons": 1.82, "holes": 0.843}, "that hybrid with spin–orbit coupling": {"electrons": 2.166, "holes": 0.831}}, "calculated_alignment": "straddling (type I)", "layers": [{"material": "PbZrO₃", "is_an_ordered_model_of_an_alloy": false, "strains_along_the_cell_vectors_in_the_plane_percent": [0.0, 0.0], "principal_strains_in_the_plane_percent": [0.0, 0.0], "strain_along_the_growth_percent": -0.1, "mean_bonds_A": {"Zr–O": 2.107}, "mean_B_O_B_angles_degrees": {"in the plane": 157.4, "across the plane": 157.4}, "electronic_permittivity_r2scan": 5.93, "share_of_exact_exchange": 0.169, "orbitals_of_the_edges_r2scan": {"valence": {"O 2p": 0.764, "Pb 6s": 0.226, "Pb 6p": 0.005}, "conduction": {"O 2s": 0.13, "O 2p": 0.056, "Zr 4s": 0.01, "Zr 5s": 0.012, "Zr 4d": 0.181, "Pb 6p": 0.611}}, "gap_eV": {"r²SCAN": 3.12, "HSE06": 3.706, "dielectric-dependent hybrid": 3.826, "that hybrid with spin–orbit coupling": 3.495}, "structure_before_relaxing_A": {"symbols": ["O", "O", "O", "O", "O", "O", "O", "O", "O", "O", "O", "O", "Zr", "Zr", "Zr", "Zr", "Pb", "Pb", "Pb", "Pb"], "cell": [[5.846, 0.0, 0.0], [0.0, 5.846, 0.0], [0.0, 0.0, 8.267]], "positions": [[1.31535, 1.60765, -0.206687], [4.23835, 1.31535, 0.206687], [1.60765, 4.53065, -0.206687], [4.53065, 4.23835, 0.206687], [0.292283, 0.0, 2.06675], [2.630717, 2.923, 2.06675], [1.31535, 1.60765, 4.340187], [4.23835, 1.31535, 3.926813], [1.60765, 4.53065, 4.340187], [4.53065, 4.23835, 3.926813], [-0.292283, 0.0, 6.20025], [3.215283, 2.923, 6.20025], [0.0, 0.0, 0.0], [2.923, 2.923, 0.0], [0.0, 0.0, 4.1335], [2.923, 2.923, 4.1335], [2.923, 0.0, 2.06675], [0.0, 2.923, 2.06675], [2.923, 0.0, 6.20025], [0.0, 2.923, 6.20025]]}, "structure_after_relaxing_A": {"symbols": ["O", "O", "O", "O", "O", "O", "O", "O", "O", "O", "O", "O", "Zr", "Zr", "Zr", "Zr", "Pb", "Pb", "Pb", "Pb"], "cell": [[5.846, 0.0, 0.0], [0.0, 5.846, 0.0], [0.0, 0.0, 8.258414]], "positions": [[1.268742, 1.652184, 7.945999], [4.191742, 1.270816, 0.312415], [1.654258, 4.575184, 7.945999], [4.577258, 4.193816, 0.312415], [0.409885, 0.046191, 2.064603], [2.513115, 2.969191, 2.064603], [1.268742, 1.652184, 4.441622], [4.191742, 1.270816, 3.816792], [1.654258, 4.575184, 4.441622], [4.577258, 4.193816, 3.816792], [5.436115, -0.046191, 6.19381], [3.332885, 2.876809, 6.19381], [0.0, -0.0, 0.0], [2.923, 2.923, 0.0], [0.0, -0.0, 4.129207], [2.923, 2.923, 4.129207], [2.966443, -0.073087, 2.064603], [-0.043443, 2.849913, 2.064603], [2.879557, 0.073087, 6.19381], [0.043443, 2.996087, 6.19381]]}}, {"material": "LaAl₀.₅Y₀.₅O₃", "is_an_ordered_model_of_an_alloy": true, "strains_along_the_cell_vectors_in_the_plane_percent": [2.89, 2.89], "principal_strains_in_the_plane_percent": [2.89, 2.89], "strain_along_the_growth_percent": -1.72, "mean_bonds_A": {"Al–O": 1.968, "Y–O": 2.251}, "mean_B_O_B_angles_degrees": {"in the plane": 151.2, "across the plane": 146.7}, "electronic_permittivity_r2scan": 4.34, "share_of_exact_exchange": 0.23, "orbitals_of_the_edges_r2scan": {"valence": {"O 2p": 0.948, "La 5p": 0.021, "La 5d": 0.017, "La 4f": 0.009}, "conduction": {"O 2s": 0.019, "O 2p": 0.04, "Al 3p": 0.011, "Y 4d": 0.216, "La 5d": 0.31, "La 4f": 0.401}}, "gap_eV": {"r²SCAN": 4.722, "HSE06": 5.924, "dielectric-dependent hybrid": 6.489, "that hybrid with spin–orbit coupling": 6.492}, "structure_before_relaxing_A": {"symbols": ["O", "O", "O", "O", "O", "O", "O", "O", "O", "O", "O", "O", "Al", "Y", "Y", "Al", "La", "La", "La", "La"], "cell": [[5.846, 0.0, 0.0], [0.0, 5.846, 0.0], [0.0, 0.0, 7.898986]], "positions": [[1.31535, 1.60765, -0.197488], [4.23835, 1.31535, 0.197488], [1.60765, 4.53065, -0.197488], [4.53065, 4.23835, 0.197488], [0.29228, 0.0, 1.974746], [2.63072, 2.923, 1.974746], [1.31535, 1.60765, 4.146981], [4.23835, 1.31535, 3.752004], [1.60765, 4.53065, 4.146981], [4.53065, 4.23835, 3.752004], [-0.29228, 0.0, 5.924239], [3.21528, 2.923, 5.924239], [0.0, 0.0, 0.0], [2.923, 2.923, 0.0], [0.0, 0.0, 3.949493], [2.923, 2.923, 3.949493], [2.923, 0.0, 1.974746], [0.0, 2.923, 1.974746], [2.923, 0.0, 5.924239], [0.0, 2.923, 5.924239]]}, "structure_after_relaxing_A": {"symbols": ["O", "O", "O", "O", "O", "O", "O", "O", "O", "O", "O", "O", "Al", "Y", "Y", "Al", "La", "La", "La", "La"], "cell": [[5.846, 0.0, 0.0], [0.0, 5.846, 0.0], [-0.005768, 0.0, 7.897175]], "positions": [[1.100114, 1.634116, 7.491089], [4.255103, 1.123213, 0.383266], [1.585129, 4.722787, 7.513909], [4.740118, 4.211884, 0.406086], [0.558974, 0.176611, 1.811622], [2.361142, 3.099611, 2.136966], [1.329219, 1.799787, 4.331853], [4.025998, 1.288884, 3.542502], [1.814234, 4.557116, 4.354673], [4.511013, 4.046213, 3.565321], [5.281258, -0.176611, 6.085553], [3.47909, 2.746389, 5.760209], [-0.0, -0.0, 0.0], [2.923, 2.923, 0.0], [-0.002884, -0.0, 3.948587], [2.920116, 2.923, 3.948587], [2.96532, -0.236549, 1.985697], [-0.045204, 2.686451, 1.962891], [2.874912, 0.236549, 5.911478], [0.039436, 3.159549, 5.934284]]}}], "superlattice": {"thicknesses_A": {"LaAl₀.₅Y₀.₅O₃": 21.7, "PbZrO₃": 26.8}, "atoms_held": [1, 3, 6, 8, 11, 14, 17, 20, 23, 26, 29, 31, 34, 36, 39, 42, 45, 48, 51, 53, 56, 59, 63, 66, 70, 73, 76, 79, 82, 85, 89, 92, 95, 98, 102, 105, 108, 111, 115, 118], "structure_before_relaxing_A": {"symbols": ["O", "O", "O", "O", "O", "O", "O", "O", "O", "O", "O", "O", "O", "O", "O", "O", "O", "O", "O", "O", "O", "O", "O", "O", "O", "O", "O", "O", "O", "O", "O", "O", "O", "Al", "Al", "Al", "Y", "Y", "Y", "Y", "Y", "Al", "Al", "Al", "La", "La", "La", "La", "La", "La", "La", "La", "La", "La", "La", "O", "O", "O", "O", "O", "O", "O", "O", "O", "O", "O", "O", "O", "O", "O", "O", "O", "O", "O", "O", "O", "O", "O", "O", "O", "O", "O", "O", "O", "O", "O", "O", "O", "O", "O", "O", "O", "O", "O", "Zr", "Zr", "Zr", "Zr", "Zr", "Zr", "Zr", "Zr", "Zr", "Zr", "Zr", "Zr", "Zr", "Pb", "Pb", "Pb", "Pb", "Pb", "Pb", "Pb", "Pb", "Pb", "Pb", "Pb", "Pb", "Pb"], "cell": [[5.846, 0.0, 0.0], [0.0, 5.846, 0.0], [-0.015862, 0.0, 48.557077]], "positions": [[1.09002, 1.634116, 48.150991], [1.100114, 1.634116, 7.491089], [1.094346, 1.634116, 15.388264], [4.249335, 1.123213, 8.280441], [4.243567, 1.123213, 16.177616], [1.575035, 4.722787, 48.173811], [1.585129, 4.722787, 7.513909], [1.579361, 4.722787, 15.411084], [4.73435, 4.211884, 8.303261], [4.728582, 4.211884, 16.200436], [0.558974, 0.176611, 1.811622], [0.553206, 0.176611, 9.708797], [0.547438, 0.176611, 17.605972], [2.361142, 3.099611, 2.136966], [2.355374, 3.099611, 10.034141], [2.349606, 3.099611, 17.931316], [1.329219, 1.799787, 4.331853], [1.323451, 1.799787, 12.229028], [1.317683, 1.799787, 20.126203], [4.025998, 1.288884, 3.542502], [4.02023, 1.288884, 11.439677], [4.014462, 1.288884, 19.336852], [1.814234, 4.557116, 4.354673], [1.808466, 4.557116, 12.251848], [1.802698, 4.557116, 20.149023], [4.511013, 4.046213, 3.565321], [4.505245, 4.046213, 11.462496], [4.499477, 4.046213, 19.359671], [5.281258, 5.669389, 6.085553], [5.27549, 5.669389, 13.982728], [3.47909, 2.746389, 5.760209], [3.473322, 2.746389, 13.657384], [3.467554, 2.746389, 21.554559], [-0.0, -0.0, 0.0], [5.840232, -0.0, 7.897175], [5.834464, -0.0, 15.79435], [2.917232, 2.923, 7.897175], [2.911464, 2.923, 15.79435], [5.843116, -0.0, 3.948587], [5.837348, -0.0, 11.845762], [5.83158, -0.0, 19.742937], [2.920116, 2.923, 3.948587], [2.914348, 2.923, 11.845762], [2.90858, 2.923, 19.742937], [2.96532, 5.609451, 1.985697], [2.959552, 5.609451, 9.882872], [2.953784, 5.609451, 17.780047], [5.800796, 2.686451, 1.962891], [5.795028, 2.686451, 9.860066], [5.78926, 2.686451, 17.757241], [2.874912, 0.236549, 5.911478], [2.869144, 0.236549, 13.808653], [0.039436, 3.159549, 5.934284], [0.033668, 3.159549, 13.831459], [0.0279, 3.159549, 21.728634], [1.25288, 1.652184, 23.46942], [1.25288, 1.652184, 31.727834], [1.25288, 1.652184, 39.986248], [4.17588, 1.270816, 24.09425], [4.17588, 1.270816, 32.352664], [4.17588, 1.270816, 40.611078], [4.191742, 1.270816, 0.312415], [1.638396, 4.575184, 23.46942], [1.638396, 4.575184, 31.727834], [1.638396, 4.575184, 39.986248], [4.561396, 4.193816, 24.09425], [4.561396, 4.193816, 32.352664], [4.561396, 4.193816, 40.611078], [4.577258, 4.193816, 0.312415], [0.394023, 0.046191, 25.846438], [0.394023, 0.046191, 34.104852], [0.394023, 0.046191, 42.363266], [2.497253, 2.969191, 25.846438], [2.497253, 2.969191, 34.104852], [2.497253, 2.969191, 42.363266], [1.25288, 1.652184, 28.223457], [1.25288, 1.652184, 36.481871], [1.25288, 1.652184, 44.740285], [4.17588, 1.270816, 27.598627], [4.17588, 1.270816, 35.857041], [4.17588, 1.270816, 44.115455], [1.638396, 4.575184, 28.223457], [1.638396, 4.575184, 36.481871], [1.638396, 4.575184, 44.740285], [4.561396, 4.193816, 27.598627], [4.561396, 4.193816, 35.857041], [4.561396, 4.193816, 44.115455], [5.420253, 5.799809, 21.717231], [5.420253, 5.799809, 29.975645], [5.420253, 5.799809, 38.234059], [5.420253, 5.799809, 46.492473], [3.317023, 2.876809, 29.975645], [3.317023, 2.876809, 38.234059], [3.317023, 2.876809, 46.492473], [5.830138, -0.0, 23.781835], [5.830138, -0.0, 32.040249], [5.830138, -0.0, 40.298663], [2.907138, 2.923, 23.781835], [2.907138, 2.923, 32.040249], [2.907138, 2.923, 40.298663], [2.923, 2.923, 0.0], [5.830138, -0.0, 27.911042], [5.830138, -0.0, 36.169456], [5.830138, -0.0, 44.42787], [2.907138, 2.923, 27.911042], [2.907138, 2.923, 36.169456], [2.907138, 2.923, 44.42787], [2.950581, 5.772913, 25.846438], [2.950581, 5.772913, 34.104852], [2.950581, 5.772913, 42.363266], [5.786695, 2.849913, 25.846438], [5.786695, 2.849913, 34.104852], [5.786695, 2.849913, 42.363266], [2.863695, 0.073087, 21.717231], [2.863695, 0.073087, 29.975645], [2.863695, 0.073087, 38.234059], [2.863695, 0.073087, 46.492473], [0.027581, 2.996087, 29.975645], [0.027581, 2.996087, 38.234059], [0.027581, 2.996087, 46.492473]]}, "structure_after_relaxing_A": {"symbols": ["O", "O", "O", "O", "O", "O", "O", "O", "O", "O", "O", "O", "O", "O", "O", "O", "O", "O", "O", "O", "O", "O", "O", "O", "O", "O", "O", "O", "O", "O", "O", "O", "O", "Al", "Al", "Al", "Y", "Y", "Y", "Y", "Y", "Al", "Al", "Al", "La", "La", "La", "La", "La", "La", "La", "La", "La", "La", "La", "O", "O", "O", "O", "O", "O", "O", "O", "O", "O", "O", "O", "O", "O", "O", "O", "O", "O", "O", "O", "O", "O", "O", "O", "O", "O", "O", "O", "O", "O", "O", "O", "O", "O", "O", "O", "O", "O", "O", "Zr", "Zr", "Zr", "Zr", "Zr", "Zr", "Zr", "Zr", "Zr", "Zr", "Zr", "Zr", "Zr", "Pb", "Pb", "Pb", "Pb", "Pb", "Pb", "Pb", "Pb", "Pb", "Pb", "Pb", "Pb", "Pb"], "cell": [[5.846, 0.0, 0.0], [0.0, 5.846, 0.0], [-0.015862, 0.0, 48.557077]], "positions": [[1.500521, 1.302646, 48.533245], [1.100114, 1.634116, 7.491089], [1.090544, 1.641027, 15.379571], [4.249335, 1.123213, 8.280441], [4.239656, 1.123579, 16.180178], [1.494573, 4.32307, 48.340495], [1.585129, 4.722787, 7.513909], [1.581634, 4.729674, 15.416304], [4.73435, 4.211884, 8.303261], [4.726604, 4.222984, 16.205163], [0.468041, -0.226943, 1.829383], [0.553206, 0.176611, 9.708797], [0.545258, 0.190737, 17.591989], [2.533284, 3.092489, 2.049151], [2.355374, 3.099611, 10.034141], [2.362881, 3.085313, 17.908754], [1.28869, 1.869665, 4.211383], [1.323451, 1.799787, 12.229028], [1.252972, 1.856346, 20.082827], [3.937475, 1.219488, 3.574344], [4.02023, 1.288884, 11.439677], [3.989662, 1.328729, 19.390445], [1.84747, 4.585086, 4.275037], [1.808466, 4.557116, 12.251848], [1.742118, 4.512371, 20.048877], [4.573589, 3.995739, 3.596279], [4.505245, 4.046213, 11.462496], [4.480004, 4.05074, 19.37853], [5.290438, 5.663578, 6.072832], [5.27549, 5.669389, 13.982728], [3.456486, 2.74243, 5.74925], [3.473322, 2.746389, 13.657384], [3.382603, 2.859275, 21.66503], [0.027549, -0.0083, 0.02787], [5.840232, 0.0, 7.897175], [5.830773, 0.012129, 15.788755], [2.917232, 2.923, 7.897175], [2.91571, 2.923914, 15.789076], [5.816048, 0.072863, 3.928423], [5.837348, 0.0, 11.845762], [5.834582, 0.016475, 19.711852], [2.966129, 2.90993, 3.921531], [2.914348, 2.923, 11.845762], [2.871699, 2.940165, 19.746325], [2.919554, 5.614657, 1.914517], [2.959552, 5.609451, 9.882872], [2.946007, 5.611824, 17.780116], [5.910745, 2.998779, 1.887424], [5.795028, 2.686451, 9.860066], [5.802793, 2.720107, 17.76258], [2.879427, 0.231566, 5.88226], [2.869144, 0.236549, 13.808653], [0.045452, 3.193422, 5.907504], [0.033668, 3.159549, 13.831459], [0.008345, 3.155659, 21.688841], [1.208632, 1.656234, 23.367785], [1.25288, 1.652184, 31.727834], [1.249944, 1.652786, 40.064644], [4.159204, 1.252973, 24.038602], [4.17588, 1.270816, 32.352664], [4.139587, 1.225832, 40.583393], [4.524854, 1.363356, 0.393817], [1.500766, 4.4417, 23.424631], [1.638396, 4.575184, 31.727834], [1.676937, 4.602361, 40.032045], [4.570754, 4.124242, 24.019619], [4.561396, 4.193816, 32.352664], [4.616078, 4.141739, 40.552992], [4.497915, 4.342791, 0.309152], [0.28072, -0.18567, 25.857274], [0.394023, 0.046191, 34.104852], [0.341383, -0.212038, 42.423137], [2.58141, 2.737689, 25.826637], [2.497253, 2.969191, 34.104852], [2.625222, 3.12788, 42.39779], [1.327524, 1.554066, 28.231028], [1.25288, 1.652184, 36.481871], [1.333134, 1.555598, 44.669671], [4.174926, 1.250002, 27.655543], [4.17588, 1.270816, 35.857041], [4.209264, 1.257058, 44.210095], [1.550704, 4.477446, 28.235487], [1.638396, 4.575184, 36.481871], [1.625085, 4.504947, 44.773178], [4.546205, 4.175834, 27.663814], [4.561396, 4.193816, 35.857041], [4.626342, 4.14007, 44.333854], [5.35605, 5.604515, 21.826495], [5.409097, 5.730082, 29.984211], [5.420253, 5.799809, 38.234059], [5.72161, 5.706396, 46.679588], [3.316032, 2.795585, 29.975414], [3.317023, 2.876809, 38.234059], [3.285619, 2.958474, 46.538635], [5.831189, 0.064982, 23.795454], [5.830138, 0.0, 32.040249], [5.79669, 0.029042, 40.315679], [2.905303, 2.97122, 23.70574], [2.907138, 2.923, 32.040249], [2.922545, 2.90951, 40.302014], [2.976395, 2.756324, -0.010302], [5.828606, 0.044829, 27.939197], [5.830138, 0.0, 36.169456], [5.785544, 0.051275, 44.55114], [2.897845, 2.978275, 27.914156], [2.907138, 2.923, 36.169456], [2.907066, 2.848821, 44.470513], [2.975309, 6.126561, 25.862081], [2.950581, 5.772913, 34.104852], [2.794232, 5.670867, 42.403424], [5.775853, 3.172815, 25.838047], [5.786695, 2.849913, 34.104852], [5.790054, 3.117793, 42.432627], [2.886321, 0.201485, 21.575335], [2.868701, 0.190225, 29.973481], [2.863695, 0.073087, 38.234059], [2.611567, -0.193643, 46.62677], [0.015195, 3.098678, 29.971856], [0.027581, 2.996087, 38.234059], [-0.067331, 3.227088, 46.544267]]}}, "run_times": ["r²SCAN relaxation of a strained layer in the DFT code, 4 runs (20 atoms): 27 to 93 s each on 16 vCPUs (AMD EPYC).", "r²SCAN bands and permittivity of a strained layer in the DFT code, 2 runs (20 atoms): 67 to 106 s each on 16 vCPUs (AMD EPYC, Intel Xeon).", "r²SCAN, HSE06, dielectric-dependent hybrid and spin–orbit levels of a strained layer in the DFT code, 2 runs (20 atoms): 105 to 138 s each on 16 vCPUs (AMD EPYC).", "r²SCAN relaxation of the superlattice (120 atoms): 482 s on 16 vCPUs (AMD EPYC)."]}